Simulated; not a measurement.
{"formula": "VWIr6", "space_group": "P4/mmm", "property": "electric field gradients and quadrupole couplings", "method": {"name": "r²SCAN", "program": "dft", "known_error": "These runs use's own PAW data, which differ from the ground state's."}, "notes": ["The gradients are for atoms at rest. Vzz is the tensor's principal value of largest size. A coupling is the size of eQVzz/h, for the isotope's tabulated quadrupole moment Q (Stone, IAEA, INDC(NDS)-0833, 2021). A site's number counts its element's sites in the structure's order.", "Spin–orbit coupling is left out, which can move the gradients at and beside W and Ir. In our tests it moved some heavy elements' by next to nothing, and Bi's in Bi₂Se₃ by over half.", "We haven't compared a gradient at W with measurement, so the known error doesn't cover it."], "caution": "Some of these results are doubtful; see the notes after them.", "structure": {"cell": {"a": 5.431, "c": 3.842}, "sites": [["V", "1a", 0, 0, 0], ["W", "1c", 0.5, 0.5, 0], ["Ir", "2f", 0, 0.5, 0], ["Ir", "4k", 0.2485, 0.2485, 0.5]], "relaxed_in": "r²SCAN", "starting_structure": "a calculated one from the Alexandria database"}, "values": {"sites": {"V": {"Vzz_1e21_V_per_m2": -0.16, "asymmetry": 0.0, "isotope": "51V", "quadrupole_coupling_size_MHz": 0.205, "highest_NQR_line_MHz": 0.044}, "W": {"Vzz_1e21_V_per_m2": 0.75, "asymmetry": 0.0}, "Ir1": {"Vzz_1e21_V_per_m2": 2.44, "asymmetry": 0.08, "Vzz_axis": "at right angles to c (towards a neighbouring V)", "isotope": "191Ir", "quadrupole_coupling_size_MHz": 48.1, "highest_NQR_line_MHz": 24.1}, "Ir2": {"Vzz_1e21_V_per_m2": -1.27, "asymmetry": 0.04, "Vzz_axis": "at right angles to c", "isotope": "191Ir", "quadrupole_coupling_size_MHz": 25.0, "highest_NQR_line_MHz": 12.5}}}, "ground_state": {"method": "r²SCAN", "program": "dft", "energy_above_hull_meV_per_atom": 30, "magnetic_order": "none"}, "notes_on_the_results": {"notes": ["At Ir2, a coarser mesh of k-points changes the gradient by 6%.", "By Löwdin's projections in the DFT code, Ir1's d orbitals hold 7.89 electrons, and dxy + dx²−y² − (dxz + dyz)/2 − dz² is −0.05, with z along the axis of Vzz; Ir2's d orbitals hold 7.89 electrons, and dxy + dx²−y² − (dxz + dyz)/2 − dz² is +0.02, with z along the axis of Vzz. These counts move charge from anions to cations, so they compare only between sites with like neighbours, and to about 0.03 electron. A positive imbalance makes Vzz more positive, but uneven p orbitals, which aren't counted, often outweigh it.", "The gradient at Ir1 and Ir2 is less sure than the known error says.", "At V and W, a coarser mesh of k-points may change the gradient by up to a quarter, or by 0.04 × 10²¹ V/m² where it is small."]}, "run_times": {"this_property": ["r²SCAN single point with electric field gradients (8 atoms, 3,388 k-points): 39 s on 4 vCPUs (Intel Xeon).", "r²SCAN single point with electric field gradients on a coarser k-mesh as a check (8 atoms, 1,620 k-points): 60 s on 4 vCPUs (Intel Xeon).", "r²SCAN single point (8 atoms, 784 k-points): 15 s on 4 vCPUs (AMD EPYC).", "Together these used 7.6 vCPU-minutes."]}}